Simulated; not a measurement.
{"material": "amorphous SiO₂/largely crystalline HfO₂ with an oxide layer of 75% Ti and 25% Be", "family": "dipole layers between amorphous silica and largely crystalline hafnia", "design": {"dopant": "Ti", "codopant": "Be", "share": 25}, "added_cations_1e14_per_cm2": {"Be": 1.81, "Ti": 5.44}, "method": "Learned potentials made this structure. NEP89 quenched the two films, and PET-MAD relaxed them, and then, with every mass set to 25 u, melted the middle of the stack at 5000 K, held it at 3200 K for 4.5 ps, cooled it to 1400 K in 9 ps and then to 100 K, and relaxed it. r²SCAN at 500 eV (PAW, Γ point, dipole correction) then relaxed it for up to 12 steps, towards 0.12 eV/Å. Atoms tagged 0 stayed where the potentials put them, and those tagged 2 moved as one body. The undoped stacks' and crystalline oxides' values were calculated beforehand in the DFT code, with the same PAW files. A threshold shift is the vacuum step of a blank, which is the same stack with a layer of HfO₂, less this stack's.", "check_against_measurements": "This method missed its check: for six elements, differences between mean shifts were 0.32 V off, where 0.25 was allowed and predicting no change gives 0.44. That supports a large change's direction, and not its size. The other quantities are unchecked. No measured shift was compared for Be. Measured with Ti alone, in other stacks: about +0.25 V for 1 nm of its oxide (Maeng et al., Applied Physics Letters 96, 082905, 2010).", "limits": "There is no silicon channel, gate metal or fixed charge, and the layer was put at the interface by hand. The potentials have no explicit long-range electrostatics. PET-MAD's energies favour large dipoles more than r²SCAN's do, so it probably exaggerates differences between layers. The slab's free faces can set its gap. The melt's height is fixed by an assumed volume for each oxide, which the added thickness mostly repeats.", "note": "This is one small glass. Its step scatters from glass to glass by 0.6 to 1.2 V, depending on the layer, so only the mean of many is a prediction. A state's shares are as the DFT code divides it among the atoms, and another division would give other shares.", "zero_of_the_shifts": "The blank only adds HfO₂ to HfO₂, which should shift nothing, yet its vacuum step lies 0.26 ± 0.05 V from that of the stack with no layer, for an unknown cause. So the zero of these shifts is unsure by about that much, and those from the blank were mostly more negative than the measured ones. This layer's mean shift is negative from the blank and positive from the stack with no layer, so the calculation doesn't show which way it moves a threshold.", "threshold_shift_of_all_cells_V": {"mean": -0.066, "standard_error": 0.066, "cells": 126, "mean_from_the_stack_with_no_layer": 0.199}, "r2SCAN": {"vacuum_step_hafnia_less_silica_eV": -1.407, "slab_gap_eV": 3.184, "highest_filled_state_shares": {"O": 0.95, "Si": 0.0, "Hf": 0.05, "Ti": 0.0, "Be": 0.0}, "lowest_empty_state_shares": {"O": 0.2, "Si": 0.0, "Hf": 0.02, "Ti": 0.78, "Be": 0.0}, "threshold_shift_V": -0.451, "largest_force_left_eV_per_angstrom": 0.081, "dopants": {"Be": {"effective_coordination_number": 2.77, "oxygen_bond_angstrom": 1.53, "share_of_its_oxygens_on_Si": 0.5, "share_of_its_oxygens_on_Hf": 0.33}, "Ti": {"effective_coordination_number": 4.2, "oxygen_bond_angstrom": 1.857, "share_of_its_oxygens_on_Si": 0.29, "share_of_its_oxygens_on_Hf": 0.67}}, "Si_O_Si_bridges": 43, "oxygens_on_one_Si": 10, "O_O_bonds": 0}, "structure_from_the_learned_potentials": {"cell_angstrom": [10.5, 10.5, 29.0], "elements": "O O Si O Si O O O O O Si Si O O O O O O O Si O O Si O O O O O Si O O O O Si O Si O Si O O Si O O O Si O O O Si O Si Si Si Si Si O O O O O O O O O Si Si Si Si O Si O Si Hf O O O Hf Hf O O O O O O Hf Hf O O O O O O O O O O O O O O O Hf Hf O O Hf Hf O O Hf Hf O O O Hf O O Hf Hf Hf O Hf O O O O O Hf O O Hf Hf O Hf O O O O Hf Hf O O Hf Hf O Ti O O O O Ti O O Ti O Ti O O Ti O Be O O Be O Ti", "tags": "0001001101111000001110110011010100000101011001001011111111001111100000001122122121212221211112212222221121111222212211221121211222112111121211121111111111111111111111", "positions_angstrom": [[3.497, 2.172, 6.486], [4.709, 10.22, 8.813], [0.591, 2.062, 8.848], [7.435, 2.536, 9.609], [2.102, 1.363, 6.496], [1.678, 7.81, 5.388], [0.555, 2.028, 10.454], [3.045, 3.494, 11.349], [9.574, 1.588, 8.504], [8.524, 0.255, 10.638], [6.894, 4.006, 9.946], [9.331, 5.17, 11.647], [5.625, 3.963, 10.939], [1.025, 2.388, 5.831], [9.637, 4.157, 6.579], [4.038, 8.484, 6.04], [7.383, 0.137, 8.455], [5.687, 0.768, 6.646], [4.856, 7.818, 11.145], [4.183, 4.611, 11.297], [9.975, 6.391, 10.771], [10.448, 8.305, 9.121], [4.605, 1.002, 9.823], [8.098, 4.698, 10.744], [1.365, 6.654, 7.769], [8.922, 6.267, 8.2], [8.102, 8.112, 10.004], [2.368, 7.888, 10.046], [2.509, 8.99, 6.146], [9.685, 8.879, 12.044], [2.26, 10.498, 5.621], [3.186, 1.055, 10.616], [4.19, 7.248, 8.417], [8.236, 1.189, 9.323], [9.948, 6.637, 5.853], [6.011, 10.142, 7.787], [7.526, 5.428, 6.159], [3.857, 7.22, 10.0], [5.747, 3.474, 6.561], [1.156, 6.214, 16.128], [4.978, 2.168, 7.1], [10.458, 4.058, 11.926], [9.368, 1.86, 12.752], [4.911, 2.234, 8.744], [9.001, 5.64, 6.708], [7.069, 8.98, 12.134], [5.216, 6.1, 6.521], [1.629, 1.094, 8.044], [0.157, 2.442, 11.983], [0.963, 3.523, 8.208], [5.623, 8.36, 12.508], [9.319, 7.203, 9.47], [5.404, 0.738, 12.679], [2.936, 2.008, 11.943], [8.377, 9.227, 11.199], [3.72, 5.633, 10.173], [3.009, 5.034, 17.836], [1.525, 1.932, 12.738], [6.573, 4.87, 8.614], [2.074, 9.091, 7.699], [4.225, 5.399, 12.687], [5.695, 0.908, 11.061], [10.375, 8.6, 15.703], [4.144, 1.724, 12.982], [1.012, 7.613, 15.19], [6.244, 4.941, 7.007], [4.938, 7.596, 7.049], [1.471, 7.997, 8.694], [6.199, 8.6, 7.321], [1.042, 6.544, 6.17], [1.518, 5.007, 5.886], [0.704, 3.779, 6.606], [8.158, 6.366, 18.261], [9.888, 5.1, 17.992], [6.317, 6.548, 21.797], [9.817, 4.025, 21.607], [6.169, 3.832, 19.548], [8.067, 5.432, 22.089], [8.063, 9.311, 23.543], [6.417, 10.497, 17.818], [6.317, 4.023, 21.605], [8.152, 5.172, 19.949], [2.817, 6.547, 21.798], [9.765, 10.294, 17.815], [4.566, 5.433, 22.089], [1.065, 0.185, 22.075], [8.07, 6.872, 23.609], [7.836, 2.688, 19.35], [9.816, 1.304, 21.789], [7.935, 6.377, 15.979], [9.006, 3.535, 14.91], [6.327, 5.171, 18.073], [8.752, 5.728, 13.059], [4.564, 9.312, 23.546], [4.567, 6.872, 23.612], [1.122, 5.213, 19.86], [6.314, 9.276, 21.593], [4.565, 4.059, 23.558], [9.817, 6.55, 21.787], [4.564, 1.617, 23.603], [9.817, 9.278, 21.591], [6.317, 8.022, 23.179], [4.594, 6.432, 18.175], [4.557, 10.301, 20.001], [2.817, 9.273, 21.592], [6.02, 0.447, 15.846], [9.832, 3.759, 19.451], [1.12, 2.616, 19.767], [7.323, 1.881, 16.307], [1.065, 5.433, 22.088], [9.817, 8.02, 23.174], [1.067, 4.059, 23.56], [1.066, 1.616, 23.606], [4.485, 5.214, 19.941], [2.817, 8.022, 23.18], [2.816, 1.299, 21.787], [9.913, 7.524, 18.1], [2.03, 4.368, 16.279], [9.816, 2.766, 23.187], [6.316, 2.765, 23.185], [2.669, 10.224, 17.915], [1.014, 1.163, 18.212], [8.065, 4.058, 23.561], [4.575, 2.715, 19.27], [2.815, 4.023, 21.604], [8.093, 10.468, 19.874], [3.454, 4.345, 15.031], [4.565, 0.183, 22.073], [1.062, 6.871, 23.609], [6.316, 1.3, 21.791], [8.17, 1.175, 18.072], [2.851, 3.688, 19.438], [8.066, 1.616, 23.607], [2.894, 9.013, 19.53], [1.006, 10.42, 19.896], [6.378, 4.571, 14.424], [1.038, 7.896, 19.863], [1.065, 9.311, 23.545], [9.775, 9.025, 19.491], [8.066, 0.186, 22.074], [6.354, 7.731, 17.647], [4.092, 0.547, 15.651], [6.258, 9.216, 19.43], [2.816, 2.765, 23.183], [0.785, 7.173, 13.65], [6.426, 7.512, 15.759], [2.124, 2.75, 17.462], [1.07, 0.528, 16.106], [5.729, 7.286, 13.76], [4.86, 9.728, 12.996], [8.448, 1.771, 14.377], [9.865, 2.33, 17.939], [7.969, 7.923, 19.6], [2.614, 10.113, 16.071], [4.688, 7.881, 19.567], [0.999, 6.6, 18.51], [2.697, 7.45, 18.14], [6.584, 1.128, 13.773], [8.125, 5.038, 14.633], [2.439, 8.468, 15.331], [10.465, 7.801, 12.617], [9.187, 0.474, 15.177], [4.808, 6.523, 16.02], [10.182, 10.073, 16.045], [6.731, 9.194, 15.369], [4.794, 5.448, 14.38]]}, "structure_after_r2SCAN": {"cell_angstrom": [10.5, 10.5, 29.0], "elements": "O O Si O Si O O O O O Si Si O O O O O O O Si O O Si O O O O O Si O O O O Si O Si O Si O O Si O O O Si O O O Si O Si Si Si Si Si O O O O O O O O O Si Si Si Si O Si O Si Hf O O O Hf Hf O O O O O O Hf Hf O O O O O O O O O O O O O O O Hf Hf O O Hf Hf O O Hf Hf O O O Hf O O Hf Hf Hf O Hf O O O O O Hf O O Hf Hf O Hf O O O O Hf Hf O O Hf Hf O Ti O O O O Ti O O Ti O Ti O O Ti O Be O O Be O Ti", "tags": "0001001101111000001110110011010100000101011001001011111111001111100000001122122121212221211112212222221121111222212211221121211222112111121211121111111111111111111111", "positions_angstrom": [[3.497, 2.172, 6.486], [4.709, 10.22, 8.813], [0.591, 2.062, 8.848], [7.453, 2.549, 9.611], [2.102, 1.363, 6.496], [1.678, 7.81, 5.388], [0.558, 2.048, 10.449], [2.986, 3.529, 11.32], [9.574, 1.588, 8.504], [8.546, 0.268, 10.629], [6.881, 4.005, 9.952], [9.335, 5.2, 11.622], [5.58, 3.943, 10.906], [1.025, 2.388, 5.831], [9.637, 4.157, 6.579], [4.038, 8.484, 6.04], [7.383, 0.137, 8.455], [5.687, 0.768, 6.646], [4.85, 7.842, 11.094], [4.149, 4.621, 11.246], [9.983, 6.367, 10.7], [10.448, 8.305, 9.121], [4.581, 1.009, 9.797], [8.049, 4.698, 10.81], [1.365, 6.654, 7.769], [8.922, 6.267, 8.2], [8.096, 8.118, 9.986], [2.358, 7.894, 10.048], [2.509, 8.99, 6.146], [9.679, 8.887, 12.013], [2.26, 10.498, 5.621], [3.16, 1.075, 10.584], [4.19, 7.248, 8.417], [8.236, 1.189, 9.323], [9.948, 6.637, 5.853], [6.011, 10.142, 7.787], [7.526, 5.428, 6.159], [3.839, 7.225, 9.984], [5.747, 3.474, 6.561], [1.182, 6.38, 16.007], [4.978, 2.168, 7.1], [10.461, 4.092, 11.926], [9.326, 1.913, 12.688], [4.911, 2.234, 8.744], [9.001, 5.64, 6.708], [7.053, 9.051, 12.074], [5.216, 6.1, 6.521], [1.629, 1.094, 8.044], [0.142, 2.475, 11.963], [0.963, 3.523, 8.208], [5.61, 8.426, 12.424], [9.314, 7.214, 9.448], [5.377, 0.79, 12.6], [2.898, 2.038, 11.897], [8.378, 9.242, 11.169], [3.692, 5.636, 10.119], [3.034, 5.172, 17.611], [1.501, 1.952, 12.722], [6.573, 4.87, 8.614], [2.074, 9.091, 7.699], [4.219, 5.465, 12.601], [5.692, 0.935, 11.001], [10.498, 8.791, 15.484], [4.124, 1.775, 12.912], [1.12, 7.755, 15.034], [6.244, 4.941, 7.007], [4.938, 7.596, 7.049], [1.471, 7.997, 8.694], [6.199, 8.6, 7.321], [1.042, 6.544, 6.17], [1.518, 5.007, 5.886], [0.704, 3.779, 6.606], [8.104, 6.548, 18.061], [9.803, 5.272, 17.764], [6.266, 6.741, 21.561], [9.766, 4.218, 21.371], [6.131, 3.998, 19.322], [8.015, 5.626, 21.853], [8.011, 9.505, 23.307], [6.403, 10.653, 17.611], [6.265, 4.216, 21.369], [8.096, 5.346, 19.729], [2.765, 6.74, 21.563], [9.754, 10.455, 17.601], [4.515, 5.626, 21.853], [1.014, 0.378, 21.839], [8.018, 7.066, 23.373], [7.795, 2.861, 19.111], [9.764, 1.497, 21.553], [7.914, 6.547, 15.821], [9.038, 3.649, 14.812], [6.288, 5.334, 17.851], [8.82, 5.864, 13.014], [4.512, 9.506, 23.311], [4.515, 7.065, 23.376], [1.074, 5.395, 19.607], [6.262, 9.469, 21.358], [4.513, 4.252, 23.322], [9.765, 6.743, 21.551], [4.513, 1.81, 23.368], [9.765, 9.472, 21.356], [6.266, 8.215, 22.944], [4.555, 6.594, 17.982], [4.501, 10.486, 19.751], [2.765, 9.466, 21.357], [5.945, 0.632, 15.701], [9.781, 3.937, 19.219], [1.074, 2.8, 19.548], [7.225, 2.109, 16.132], [1.014, 5.626, 21.852], [9.765, 8.214, 22.938], [1.016, 4.252, 23.324], [1.014, 1.809, 23.37], [4.448, 5.388, 19.722], [2.765, 8.215, 22.944], [2.764, 1.493, 21.552], [9.853, 7.711, 17.87], [2.046, 4.499, 16.081], [9.765, 2.959, 22.951], [6.264, 2.958, 22.95], [2.57, 10.359, 17.68], [0.979, 1.342, 18.002], [8.013, 4.252, 23.326], [4.534, 2.892, 19.05], [2.763, 4.216, 21.368], [8.058, 10.658, 19.643], [3.518, 4.394, 14.903], [4.513, 0.377, 21.837], [1.01, 7.065, 23.373], [6.264, 1.493, 21.555], [8.15, 1.35, 17.843], [2.82, 3.859, 19.223], [8.014, 1.81, 23.372], [2.852, 9.179, 19.307], [0.96, 10.608, 19.681], [6.441, 4.618, 14.264], [0.984, 8.08, 19.633], [1.013, 9.504, 23.31], [9.727, 9.204, 19.269], [8.014, 0.38, 21.838], [6.298, 7.9, 17.462], [4.026, 0.746, 15.512], [6.208, 9.39, 19.215], [2.764, 2.959, 22.947], [0.929, 7.244, 13.514], [6.386, 7.672, 15.582], [2.103, 2.914, 17.264], [1.009, 0.749, 15.877], [5.754, 7.334, 13.639], [4.828, 9.781, 12.914], [8.382, 1.911, 14.296], [9.829, 2.503, 17.723], [7.923, 8.106, 19.394], [2.54, 10.294, 15.839], [4.641, 8.056, 19.365], [0.94, 6.782, 18.274], [2.66, 7.599, 17.946], [6.552, 1.228, 13.662], [8.145, 5.154, 14.558], [2.547, 8.597, 15.164], [10.494, 7.834, 12.562], [9.049, 0.582, 15.124], [4.789, 6.637, 15.838], [10.182, 10.238, 15.872], [6.597, 9.36, 15.191], [4.85, 5.501, 14.267]]}, "run_times": ["melt and quench of 2 cells with the learned potential PET-MAD, 64 runs (166 atoms): 2,324 to 5,666 s each on 4 vCPUs (AMD EPYC, Intel Xeon).", "r²SCAN relaxation, 128 runs (166 atoms): 115 to 806 s each on 16 vCPUs (AMD EPYC, Intel Xeon).", "HSE06 single point, 4 runs (166 atoms): 637 to 804 s each on 16 vCPUs (AMD EPYC, Intel Xeon)."]}